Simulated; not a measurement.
{"formula": "HfF4·3H2O", "space_group": "P2_1/c", "property": "spin–orbit splittings at the band edges", "method": {"name": "r²SCAN with spin–orbit coupling", "program": "dft", "known_error": "In our tests on 11 semiconductors with no atom heavier than tellurium, r²SCAN's split-off energies were typically 5% under the measured ones (in Carrier and Wei, arXiv:cond-mat/0403409), while its gaps are usually too narrow, and its spin splittings have had only one test against measurement (Sakano et al., arXiv:1205.3005)."}, "notes": ["The bands, and so the gap, were made self-consistent with spin–orbit coupling, with no atom moved.", "The crystal has an inversion, which with time reversal keeps every level twofold, so no band's spins are split.", "Coordinates of k are in the reciprocal axes of the conventional cell.", "The remaining notes are on the crystal's structure and ground state.", "The gap in r²SCAN+rVV10 is typically 20 to 30% too narrow, by our tests."], "values": {"r²SCAN_gap_without_the_coupling_eV": 6.79, "r²SCAN_gap_with_the_coupling_eV": 6.78, "valence_top_at": "near k = (0.12, 0, −0.29)", "conduction_bottom_at": "Γ", "valence_spin_splitting_meV": 0, "valence_spin_splitting_coefficient_α_eV_Å": 0, "conduction_spin_splitting_meV": 0, "conduction_spin_splitting_coefficient_α_eV_Å": 0}, "structure": {"cell": {"a": 6.721, "b": 10.139, "c": 7.65, "beta": 103.99}, "sites": [["Hf", "4e", 0.2409, 0.0422, 0.4631], ["O", "4e", 0.262, 0.6319, 0.4433], ["O", "4e", 0.2479, 0.6289, 0.7912], ["O", "4e", 0.2905, 0.2463, 0.9893], ["H", "4e", 0.1152, 0.6175, 0.3911], ["H", "4e", 0.2328, 0.1959, 0.0751], ["H", "4e", 0.2683, 0.627, 0.6676], ["H", "4e", 0.2706, 0.7188, 0.8428], ["H", "4e", 0.2825, 0.1907, 0.882], ["H", "4e", 0.326, 0.5659, 0.3826], ["F", "4e", 0.0645, 0.607, 0.048], ["F", "4e", 0.1339, 0.1059, 0.2037], ["F", "4e", 0.2721, 0.0875, 0.7271], ["F", "4e", 0.482, 0.5794, 0.1123]], "relaxed_in": "r²SCAN+rVV10", "starting_structure": "a calculated one from the Materials Project"}, "ground_state": {"method": "r²SCAN+rVV10", "program": "dft", "energy_above_hull_meV_per_atom": 0, "magnetic_order": "none"}, "notes_on_the_results": {"notes": ["Without the coupling, neither edge is a threefold level that lies clear of the other bands, so no split-off energy is given."]}, "run_times": {"this_property": ["r²SCAN single point, 2 runs (56 atoms): 8 s (20 k-points) and 22 s (90 k-points) on 16 vCPUs (AMD EPYC).", "r²SCAN single point with band energies, 2 runs (56 atoms, 20 k-points): 12 s (bands at 15 k-points) and 26 s (bands at 65 k-points) on 16 vCPUs (AMD EPYC).", "r²SCAN+SOC single point with band energies (56 atoms, 20 k-points, with a search for the band edges over many further k-points): 38 s on 16 vCPUs (AMD EPYC).", "Together these used 28 vCPU-minutes."]}}